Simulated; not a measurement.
{"formula": "Hf2ZrMn", "space_group": "Cmcm", "property": "plasma frequency and Fermi velocity", "method": {"name": "r²SCAN", "program": "The DFT code and BoltzTraP2 26.3.1", "known_error": "In our tests on 28 metals, its plasma frequencies missed the measured ones by 13% in the median and were mostly too high, most of all in the magnets Fe and FeSn, at 1.7 and 2.6 times the measured."}, "notes": ["BoltzTraP2 interpolated the bands from 555 irreducible k-points. The sums over the Fermi surface are at 300 K, without spin–orbit coupling. The plasma frequency is Drude's, unscreened. All electrons are taken to have one mean free path λ, which isn't calculated. Correlations that make electrons heavier are left out.", "These are the figures of the magnetic order that is given, and can change much with that order.", "The remaining notes are on the crystal's structure and ground state.", "r²SCAN can give a metal moments that are too large, or that the real one lacks, and can choose the wrong order."], "caution": "The crystal's structure or ground state is in some doubt; see the notes after the results.", "structure": {"cell": {"a": 3.197, "b": 11.41, "c": 9.04}, "sites": [["Hf", "8f", 0, 0.1331, 0.0399], ["Zr", "4c", 0, 0.455, 0.25], ["Mn", "4c", 0, 0.743, 0.25]], "relaxed_in": "r²SCAN", "starting_structure": "a calculated one from the Alexandria database"}, "values": {"plasma_frequency_eV": 2.41, "rms_fermi_velocity_1e5_m_per_s": 2.66, "resistivity_times_mean_free_path_1e-16_ohm_m2": 24.2, "lowest_plasma_frequency_eV": 1.27, "highest_plasma_frequency_eV": 3.59, "resistivity_times_mean_free_path_along_best_axis_1e-16_ohm_m2": 11.4, "resistivity_times_mean_free_path_along_worst_axis_1e-16_ohm_m2": 69.7}, "ground_state": {"method": "r²SCAN", "program": "dft", "energy_above_hull_meV_per_atom": 95, "magnetic_order": "antiferromagnetic"}, "notes_on_the_results": {"notes": ["The plasma frequency is 3.59 eV along a, 1.71 along c and 1.27 along b, with a root mean square of 2.41. On their own k-mesh, these sums have 0.65 states per eV and atom at the Fermi level.", "The resistivity times λ is 11.4 × 10⁻¹⁶ Ω m² along a, 45.2 along c and 69.7 along b, with a harmonic mean of 24.2.", "The remaining notes are on the crystal's structure and ground state.", "Against the structure on which the magnetic orders were first compared, the lowest one's relaxation strains the crystal by up to 1.9%."]}, "run_times": {"this_property": ["r²SCAN single point with band energies, 5 runs (8 atoms, 640 k-points, spin-polarised): from 41 s (bands at 96 k-points) to 88 s (bands at 320 k-points) on 16 vCPUs (AMD EPYC), summing to 5.5 min.", "BoltzTraP2, band interpolation and Boltzmann transport, 3 runs (8 atoms, 16 bands): from 4 s (96 irreducible k-points) to 6 s (555 irreducible k-points) on 4 vCPUs (AMD EPYC), summing to 14 s.", "Together these used 89 vCPU-minutes."]}}